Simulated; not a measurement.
{"formula": "BaAg3S3", "space_group": "P6_3/m", "property": "plasma frequency and Fermi velocity", "method": {"name": "r²SCAN+rVV10", "program": "The DFT code and BoltzTraP2 26.3.1", "known_error": "In our tests on 28 metals, its plasma frequencies missed the measured ones by 13% in the median and were mostly too high, most of all in the magnets Fe and FeSn, at 1.7 and 2.6 times the measured."}, "notes": ["BoltzTraP2 interpolated the bands from 81 irreducible k-points. The sums over the Fermi surface are at 300 K, without spin–orbit coupling. The plasma frequency is Drude's, unscreened. All electrons are taken to have one mean free path λ, which isn't calculated. Correlations that make electrons heavier are left out."], "structure": {"cell": {"a": 9.904, "c": 4.186}, "sites": [["Ag", "6h", 0.3314, 0.0348, 0.25], ["Ba", "2c", "1/3", "2/3", 0.25], ["S", "6h", 0.4132, 0.3105, 0.25]], "relaxed_in": "r²SCAN+rVV10", "starting_structure": "a calculated one from the Alexandria database"}, "values": {"plasma_frequency_eV": 2.07, "rms_fermi_velocity_1e5_m_per_s": 3.2, "resistivity_times_mean_free_path_1e-16_ohm_m2": 39.0, "lowest_plasma_frequency_eV": 1.03, "highest_plasma_frequency_eV": 3.28, "resistivity_times_mean_free_path_along_best_axis_1e-16_ohm_m2": 16.5, "resistivity_times_mean_free_path_along_worst_axis_1e-16_ohm_m2": 121}, "ground_state": {"method": "r²SCAN+rVV10", "program": "dft", "energy_above_hull_meV_per_atom": 123, "magnetic_order": "none"}, "notes_on_the_results": {"notes": ["The plasma frequency is 1.03 eV in the ab plane and 3.28 along c, with a root mean square of 2.07. On their own k-mesh, these sums have 0.41 states per eV and atom at the Fermi level.", "The resistivity times λ is 121 × 10⁻¹⁶ Ω m² in the ab plane and 16.5 along c, with a harmonic mean of 39.0."]}, "run_times": {"this_property": ["r²SCAN+rVV10 single point with band energies, 3 runs (14 atoms, 160 k-points): from 7 s (bands at 30 k-points) to 57 s (bands at 320 k-points) on 16 vCPUs (Intel Xeon), summing to 85 s.", "BoltzTraP2, band interpolation and Boltzmann transport, 2 runs (14 atoms, 8 bands): 3 s (30 irreducible k-points) and 4 s (81 irreducible k-points) on 4 vCPUs (AMD EPYC).", "Together these used 23 vCPU-minutes."]}}